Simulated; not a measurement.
{"formula": "Pr3RuO7", "space_group": "Amm2", "property": "relaxed structure and formation energy", "method": {"name": "r²SCAN", "program": "our DFT code", "known_error": "On compounds of trivalent lanthanides with 4f in the core in our tests, it missed measured volumes by 1.5% and five formation enthalpies by 0.1 eV per atom on average. Its competing phases and elements may have used any of our builds. Put on one zero, their energies agreed within 0.13 meV per atom in nine of ten, but about one magnetic run in fifty ended in another state."}, "notes": ["A learned potential took the relaxation's first steps, and DFT finished it. No distortion of lower symmetry was looked for, except any that an order of spins or orbitals brings, so the crystal may be unstable against one.", "The hull is built from a list of measured and predicted phases of these elements, in the same method. Most of those were relaxed by a learned potential and then loosely by DFT, which in a few left the potential's cell as it was.", "A label such as Pr1 counts that element's sites, in the structure's order.", "The formation energy is relative to double hcp Pr, hcp Ru and O₂ molecules.", "Pr is calculated as trivalent, with its 4f electrons held in the core, so their moment and levels are left out. Its PAW file is pslibrary's, regenerated with an added f projector that was set by agreement with VASP.", "Holding 4f in the core leaves false steps in formation energy from one lanthanide to the next. In our tests against measurement, and relative to La₂O₃, the sesquioxides in plain r²SCAN are bound too weakly by 0.4 eV for each Pr, 0.25 for Nd and 0.1 for Sm, and too strongly by up to 0.1 for Tb to Er and 0.2 for Tm. Gd's and Lu's, with 4f in the valence, are 0.15 and 0.2 too weak on that scale. The steps are smaller in alloys. The energy above the hull mostly cancels these steps. A frozen 4f shell overstates the lanthanides' contraction. In our r²SCAN tests against measured cells, insulators' volumes were typically 2% too large with Pr or Nd and 1 to 2% too small with Dy to Tm, against 0.5% too large with Y, La or Lu. Pr's filled 4f level can really lie above the anions' bands, and narrow the gap greatly. Pr₂O₃'s measured optical gap is 3.9 eV (quoted by Boust et al., arXiv:2110.00400), while in our test HSE06 gave 5.3 with Pr's 4f shell frozen.", "Its gap is called direct or indirect in the zone of the magnetic cell, which is twice as large as the crystal's primitive cell and folds its bands.", "The calculation leaves out spin–orbit coupling, which is strong on Ru, and can change or remove the moments, and with them the order and any gap.", "r²SCAN can choose the wrong magnetic order, or give one to a crystal that really has none."], "caution": "Some of these results are doubtful; see the notes after them.", "values": {"formation_energy_eV_per_atom": -2.874, "energy_above_hull_meV_per_atom": 0, "band_gap_eV": 1.25, "gap_is_direct": false, "least_direct_gap_eV": 1.32, "density_g_per_cm3": 6.71, "volume_Å3_per_atom": 14.31, "magnetic_order_without_4f_moments": "antiferromagnetic", "kind_of_order_is_decided_in_this_method": true, "net_moment_without_4f_moments_μB_per_formula_unit": 0.0, "dimensions_of_bonding": 3, "is_polar": true, "nearest_neighbours_Å": {"Ru–O": 1.92, "Pr–O": 2.3}, "neighbours": {"Pr1": "8 O (6 at 2.39 to 2.53 and 2 at 3.08 Å) [distorted PrO₈ cube; 1 more O at 3.45 Å]", "Pr2 and Pr3": "7 O at 2.30 to 2.59 Å [distorted PrO₇ pentagonal bipyramid; more O from 3.29 Å]", "Ru": "6 O (2 at 1.92, 1 at 1.98 and 3 at 1.99 Å) [RuO₆ octahedron, angles 85 to 93°]", "O1 and O2": "2 Ru at 1.98 to 1.99 Å (142 to 147° apart) and 2 Pr at 2.56 to 2.59 Å", "O3 and O4": "4 Pr at 2.30 to 2.42 Å", "O5": "1 Ru at 1.99 Å and 3 Pr (1 at 2.45 and 2 at 2.53 Å)", "O6": "1 Ru at 1.92 Å and 3 Pr (1 at 2.45, 1 at 2.52 and 1 at 3.08 Å)"}, "shortest_distances_of_other_pairs_Å": {"Pr–Ru": 3.39, "Pr–Pr": 3.74, "Ru–Ru": 3.76}, "lowest_mixture_of_other_formulas": [{"formula": "Pr5Ru2O12", "space_group": "C2/m", "share_of_atoms": 0.864, "formation_energy_eV_per_atom": -2.84, "structure_is_from": "the Materials Project"}, {"formula": "Pr2O2(O2)", "space_group": "C2/m", "share_of_atoms": 0.136, "formation_energy_eV_per_atom": -3.027, "structure_is_by_analogy": true}], "energy_above_that_mixture_meV_per_atom": -9}, "measured": ["Measured at an unlisted temperature, in space group Cmcm: a = 10.974 Å, b = 7.391 Å and c = 7.524 Å (Wiss et al., International Journal of Inorganic Materials 2, 53, 2000; COD 1522185). The relaxed volume is 3.2% larger. The relaxed crystal is less symmetric than the measured one: its cell's shape differs by strains of up to 0.9%, and its atoms are displaced by up to 0.24 Å.", "The measured magnetic order is antiferromagnetic, at 2 K, by magnetometry, on a single crystal (Freamat et al., arXiv:cond-mat/0503225, 2005). The calculation holds the 4f electrons of Pr in the core, and so leaves out their moments.", "The measured Néel temperature is 54 K, by magnetometry and calorimetry, on single crystals (Freamat et al., arXiv:cond-mat/0503225, 2005). The calculation holds the 4f electrons of Pr in the core, and so leaves out their moments.", "A real order can be non-collinear, or repeat over a longer distance than any of the few arrangements that are calculated.", "Measured on Pr3RuO7 (Cmcm): volume 13.87 Å³/atom (diffraction)."], "structure": {"cell": {"a": 7.563, "b": 11.047, "c": 7.537}, "sites": [["Pr", "4c", 0.2476, 0, 0], ["Pr", "4d", 0, 0.2177, 0.3402], ["Pr", "4e", 0.5, 0.2241, 0.7189], ["Ru", "4c", 0.2515, 0, 0.533], ["O", "2a", 0, 0, 0.4578], ["O", "2b", 0.5, 0, 0.6184], ["O", "4d", 0, 0.1329, 0.058], ["O", "4e", 0.5, 0.1306, 0], ["O", "8f", 0.2107, 0.124, 0.7196], ["O", "8f", 0.2938, 0.1259, 0.3618]], "relaxed_in": "r²SCAN", "before_relaxation": {"source": "a measured one from the Crystallography Open Database", "space_group": "Cmcm", "cell": {"a": 10.974, "b": 7.391, "c": 7.524}, "sites": [["Pr", "4a", 0, 0, 0], ["Pr", "8g", 0.2222, 0.3132, 0.25], ["Ru", "4b", 0, 0.5, 0], ["O", "4c", 0, 0.4191, 0.25], ["O", "8g", 0.131, 0.033, 0.25], ["O", "16h", 0.1253, 0.318, 0.5419]]}}, "notes_on_the_results": {"notes": ["The crystal's relaxation began in space group Cmcm with 22 atoms in the primitive cell, and didn't keep that symmetry.", "Through its 8 O, Pr1 shares edges with 10 Pr and 2 Ru. Through their 7 O, Pr2 and Pr3 each share edges with 6 Pr and 2 Ru, and corners with 3 Pr and 2 Ru. Through its 6 O, Ru shares edges with 6 Pr, and corners with 4 Pr and 2 Ru (Ru–O–Ru 142 to 147°).", "Another structure of this formula, one built by analogy with a form of Pr₃MoO₇, in space group Pnma, lies 1 meV per atom below the crystal, which counts as a tie, and has nearly the same volume.", "Another structure of this formula, a measured one (COD 1522185) in space group Cmcm, lies 1 meV per atom above the crystal, which counts as a tie, and has nearly the same volume.", "The pattern of the opposed spins is in doubt, since the order that was lowest in rougher runs seems to lack a change of structure by which the ground state gained.", "Without a U, the gap in r²SCAN of a compound with moments on an open d shell can be several times too narrow."]}, "run_times": {"relaxation_and_ground_state": ["The learned potential PET-OMat, first guess at the structure, which DFT may not use (22 atoms): 11 s on 4 vCPUs (AMD EPYC).", "Our DFT code, r²SCAN single point, 5 runs (22 atoms): from 10 s (48 k-points, light settings) to 19 s (36 k-points, spin-polarised) on 4 vCPUs (AMD EPYC), summing to 81 s.", "Our DFT code, r²SCAN single point, 16 runs (spin-polarised): from 9 s (22 atoms, 48 k-points, light settings) to 2.0 min (44 atoms, 96 k-points) on 16 vCPUs (AMD EPYC), summing to 10 min.", "Our DFT code, r²SCAN relaxation, 3 runs (spin-polarised): from 19 s (22 atoms, 60 k-points, 5 steps) to 2.0 min (44 atoms, 36 k-points, 5 steps) on 16 vCPUs (AMD EPYC), summing to 3.8 min.", "Our DFT code, r²SCAN single point with band energies, 2 runs (44 atoms, 96 k-points, spin-polarised): 3.1 min (bands at 61 k-points) and 3.1 min (bands at 37 k-points) on 16 vCPUs (AMD EPYC).", "Together these used 5.4 vCPU-hours."]}}